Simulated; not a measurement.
{"formula": "FeNi2Al3", "space_group": "P4/mmm", "property": "plasma frequency and Fermi velocity", "method": {"name": "r²SCAN", "program": "The DFT code and BoltzTraP2 26.3.1", "known_error": "In our tests on 28 metals, its plasma frequencies missed the measured ones by 13% in the median and were mostly too high, most of all in the magnets Fe and FeSn, at 1.7 and 2.6 times the measured."}, "notes": ["BoltzTraP2 interpolated the bands from 360 irreducible k-points. The sums over the Fermi surface are at 300 K, without spin–orbit coupling. The plasma frequency is Drude's, unscreened. All electrons are taken to have one mean free path λ, which isn't calculated. Correlations that make electrons heavier are left out.", "These are the figures of the magnetic order that is given, and can change much with that order.", "The remaining notes are on the crystal's structure and ground state.", "r²SCAN puts the magnetic metals Cr, Fe and Co too low in energy beside many of their compounds, so one that has been made can seem unstable, most of all where that element is among its competing phases.", "r²SCAN can give a metal moments that are too large, or that the real one lacks, and can choose the wrong order."], "values": {"plasma_frequency_eV": 4.57, "rms_fermi_velocity_1e5_m_per_s": 5.07, "resistivity_times_mean_free_path_1e-16_ohm_m2": 12.2, "lowest_plasma_frequency_eV": 3.13, "highest_plasma_frequency_eV": 5.14, "resistivity_times_mean_free_path_along_best_axis_1e-16_ohm_m2": 9.64, "resistivity_times_mean_free_path_along_worst_axis_1e-16_ohm_m2": 26.1}, "structure": {"cell": {"a": 2.891, "c": 8.471}, "sites": [["Fe", "1a", 0, 0, 0], ["Ni", "2g", 0, 0, 0.337], ["Al", "1d", 0.5, 0.5, 0.5], ["Al", "2h", 0.5, 0.5, 0.1628]], "relaxed_in": "r²SCAN", "starting_structure": "a calculated one from the Alexandria database"}, "ground_state": {"method": "r²SCAN", "program": "dft", "energy_above_hull_meV_per_atom": 36, "magnetic_order": "antiferromagnetic"}, "notes_on_the_results": {"notes": ["The plasma frequency is 5.14 eV in the ab plane and 3.13 along c, with a root mean square of 4.57. On their own k-mesh, these sums have 0.37 states per eV and atom at the Fermi level.", "The resistivity times λ is 9.64 × 10⁻¹⁶ Ω m² in the ab plane and 26.1 along c, with a harmonic mean of 12.2."]}, "run_times": {"this_property": ["r²SCAN single point with band energies, 5 runs (12 atoms, 576 k-points, spin-polarised): from 8 s (bands at 65 k-points) to 26 s (bands at 320 k-points) on 16 vCPUs (AMD EPYC), summing to 97 s.", "BoltzTraP2, band interpolation and Boltzmann transport, 3 runs (12 atoms, 14 bands): from 8 s (65 irreducible k-points) to 9 s (360 irreducible k-points) on 4 vCPUs (Intel Xeon), summing to 25 s.", "Together these used 28 vCPU-minutes."]}}